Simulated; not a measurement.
{"formula": "CuInS2", "space_group": "I-42d", "property": "the elastic constants, and the bulk, shear and Young's moduli, in HSE06+D3", "method": {"name": "small strains in HSE06, starting from the crystal as relaxed in HSE06+D3", "program": "dft", "run_in": "HSE06+D3", "as_run": ["The DFT code strained the relaxed crystal in HSE06+D3. Its stresses are corrected for a coarse k-mesh by runs of r²SCAN+rVV10."], "in_general": "The crystal is relaxed in HSE06, with D3 dispersion if its ground state is in HSE06+D3 or has layers, chains or molecules, and strained slightly along each independent direction, in its magnetic order. Each cell's atoms are relaxed on a coarse k-mesh, and r²SCAN's change of stress on a fine one corrects for that, except in magnetic, correlated or nearly gapless insulators. The moduli are Hill's means at 0 K. The DFT code relaxes the crystal and each strained cell's atoms, and gives the stresses. Our own scripts combine them and fit the constants."}, "notes": ["The DFT code strained the relaxed crystal in HSE06+D3. Its stresses are corrected for a coarse k-mesh by runs of r²SCAN+rVV10."], "structure": {"cell": {"a": 5.467, "c": 11.046}, "sites": [["Cu", "4a", 0, 0, 0], ["In", "4b", 0, 0, 0.5], ["S", "8d", 0.2262, 0.25, 0.125]], "relaxed_in": "HSE06+D3", "starting_structure": "a measured one from the Crystallography Open Database"}, "values": {"bulk_modulus_in_HSE06+D3_in_GPa": 77, "shear_modulus_in_HSE06+D3_in_GPa": 27, "Young's_modulus_in_HSE06+D3_in_GPa": 71}, "notes_on_the_results": {"notes": ["Elastic constants in GPa (atoms relaxed under strains of about 1%, x along a and y in the plane of a and b): C₁₁ = 96.4, C₁₂ = 66.4, C₁₃ = 67.9, C₃₃ = 100, C₄₄ = 39.1, C₆₆ = 37.2.", "A polycrystal, by Hill's mean: bulk modulus 77.5 GPa, shear modulus 26.5 GPa, Young's modulus 71.4 GPa, Poisson's ratio 0.35.", "Held at the hybrid's lattice and not its own, and with its atoms relaxed, r²SCAN+rVV10 gives a bulk modulus of 82.7 GPa and a shear modulus of 26.1 GPa."]}, "run_times": {"this_calculation": ["r²SCAN+rVV10 relaxation in a fixed cell for the elastic constants, 5 runs (8 atoms, 392 k-points): from 29 s (3 steps) to 2.4 min (5 steps) on 16 vCPUs, summing to 5.9 min.", "HSE06+D3 relaxation in a fixed cell for the elastic constants, 4 runs (8 atoms, 75 k-points): from 82 s (3 steps) to 5.8 min (4 steps) on 16 vCPUs, summing to 14 min.", "r²SCAN+rVV10 single point for the elastic constants, 6 runs (8 atoms): from 18 s (75 k-points) to 36 s (392 k-points) on 4 vCPUs (Intel Xeon), summing to 2.5 min.", "r²SCAN+rVV10 single point for the elastic constants, 2 runs (8 atoms, 392 k-points): 17 to 20 s each on 16 vCPUs (Intel Xeon).", "Together these used 5.6 vCPU-hours."]}}